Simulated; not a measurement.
{"formula": "TiIr5", "space_group": "Cmmm", "property": "plasma frequency and Fermi velocity", "method": {"name": "r²SCAN", "program": "The DFT code and BoltzTraP2 26.3.1", "known_error": "In our tests on 28 metals, its plasma frequencies missed the measured ones by 13% in the median and were mostly too high, most of all in the magnets Fe and FeSn, at 1.7 and 2.6 times the measured."}, "notes": ["BoltzTraP2 interpolated the bands from 968 irreducible k-points. The sums over the Fermi surface are at 300 K, without spin–orbit coupling. The plasma frequency is Drude's, unscreened. All electrons are taken to have one mean free path λ, which isn't calculated. Correlations that make electrons heavier are left out."], "structure": {"cell": {"a": 3.841, "b": 11.603, "c": 3.844}, "sites": [["Ti", "2a", 0, 0, 0], ["Ir", "2c", 0.5, 0, 0.5], ["Ir", "4i", 0, 0.3358, 0], ["Ir", "4j", 0, 0.1677, 0.5]], "relaxed_in": "r²SCAN", "starting_structure": "a calculated one from the Alexandria database"}, "values": {"plasma_frequency_eV": 5.54, "rms_fermi_velocity_1e5_m_per_s": 4.63, "resistivity_times_mean_free_path_1e-16_ohm_m2": 8.21, "lowest_plasma_frequency_eV": 4.04, "highest_plasma_frequency_eV": 6.33, "resistivity_times_mean_free_path_along_best_axis_1e-16_ohm_m2": 6.69, "resistivity_times_mean_free_path_along_worst_axis_1e-16_ohm_m2": 12.7}, "ground_state": {"method": "r²SCAN", "program": "dft", "energy_above_hull_meV_per_atom": 40, "magnetic_order": "none"}, "notes_on_the_results": {"notes": ["The plasma frequency is 6.33 eV along a, 5.98 along c and 4.04 along b, with a root mean square of 5.54. On their own k-mesh, these sums have 0.78 states per eV and atom at the Fermi level.", "The resistivity times λ is 6.69 × 10⁻¹⁶ Ω m² along a, 7.27 along c and 12.7 along b, with a harmonic mean of 8.21."]}, "run_times": {"this_property": ["r²SCAN single point with band energies, 3 runs (6 atoms, 540 k-points): from 11 s (bands at 156 k-points) to 19 s (bands at 320 k-points) on 4 vCPUs (AMD EPYC), summing to 46 s.", "r²SCAN single point with band energies, 2 runs (6 atoms, 540 k-points): 7 s (bands at 375 k-points) and 11 s (bands at 968 k-points) on 16 vCPUs (AMD EPYC).", "BoltzTraP2, band interpolation and Boltzmann transport, 3 runs (6 atoms): from 7 s (9 bands, 156 irreducible k-points) to 10 s (9 bands, 968 irreducible k-points) on 4 vCPUs (Intel Xeon), summing to 25 s.", "Together these used 9.5 vCPU-minutes."]}}